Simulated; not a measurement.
{"material": "A free film of monoclinic (P2₁/c) HfO2 with (010) faces, 6 layers of cations thick, at its crystal's own lattice, with 2 × (H2O taken up) on each face of the cell", "series": ["A free film of HfO2 with faces that come from the fluorite cube's {100}, 6 layers of cations thick, at its crystal's own lattice, with 2 × (H2O taken up) on each face of the cell. What changes is the phase and its face.", "A free film of monoclinic (P2₁/c) HfO2 with (010) faces, 6 layers of cations thick, at its crystal's own lattice, with both faces ended alike. What changes is the ending.", "A free film of monoclinic (P2₁/c) HfO2 with (010) faces, 6 layers of cations thick, at its crystal's own lattice, with n × (H2O taken up) on each face of the cell. What changes is the number n.", "A free film of a compound in the phase monoclinic (P2₁/c) with (010) faces, 6 layers of cations thick, at its crystal's own lattice, with 2 × (H2O taken up) on each face of the cell. What changes is the compound."], "method": "Plane-wave PAW DFT in VASP 6.6.1, with static nuclei and a 600 eV cutoff, on a neutral periodic film of Hf12O28H8 with 14 Å of vacuum and a dipole correction. It was cut from the crystal's r²SCAN+rVV10 structure (indexed on a cell of 5.087, 5.183 and 5.249 Å at 90.0°, 99.3° and 90.0°), with a face of 5.087 × 5.249 Å at 80.7°. Energies are on a 2×2 k-mesh that is shifted off Γ. Levels are on a 2×2 one with Γ, which can miss a band's edge, and so are HSE06's energies, as differences from r²SCAN+rVV10's. One-shot HSE06 is HSE06's energy and levels on r²SCAN+rVV10's orbitals, without self-consistency. There is no vibrational energy, substrate or electrode. The learned potential PET-MAD, with an electrostatic term of ours, relaxed 543 arrangements of a face on 1 cut of the crystal, with the inside held, and then 43 whole films. It also relaxed 1 start made from the forms that like films take at another thickness or strain, in a smaller cell or in a like compound. With steps from PET-MAD, r²SCAN+rVV10 relaxed 4 structures, and this is the lowest that keeps the phase. The others ended +0.03, +0.05 and +0.07 eV from it. No larger cell was searched, and no other phase unless this film or a like one fell into it. Every atom was free, with no symmetry. The other functionals' values are single points on that structure and on its crystal's. By our own marks, a film keeps its phase if at most a twentieth of its middle layers' bonds break, as few are new, and as vectors they lie within 0.42 Å of the crystal's on average. A bond that moves by over 1.2 Å counts as broken.", "known_errors": ["r²SCAN+rVV10's adsorption energies of water, with no vibrations, against 10 heats measured on oxides' powders: 39% off on average (our mark is 25%), and 10 are too large in size; the changes between them are 59% off (mark 50%), and 26 of 33 go the right way. This missed our marks.", "r²SCAN+rVV10's adsorption energies of water and ammonia, with no vibrations, against 6 from thermal desorption off single faces of TiO2 and MgO: 24% off on average (our mark is 25%), and 5 are too large in size; the changes between them are 40% off (mark 50%), and 6 of 6 go the right way. This met our marks.", "r²SCAN+rVV10's surface energies with water, against 7 measured on powders: 62% off on average (our mark is 25%), and 0 are too large in size; the changes between them are 92% off (mark 50%), and 13 of 17 go the right way. This missed our marks.", "The crystals' ionisation energies in HSE06, one-shot or self-consistent, against 9 from photoemission on oxides and GaN: 7% off on average (our mark is 10%), and 3 are too large in size; the changes between them are 71% off (mark 50%), and 24 of 27 go the right way. This missed our marks.", "A search with twice the effort, from another seed, found a lower form, by over 0.02 J/m², in 3 of 34 films with an ending or moved ions that keep their phase. The largest gain was 0.09 J/m², or 8% of their mean surface energy.", "The records give the forms so found, but a film with no such start may have missed as much.", "With hydrogen on the faces, the levels depend on which of several nearly tied arrangements is lowest. In 33 of our first 94 watered films with several forms, those within 0.1 eV of each other differed by over 0.5 eV in the vacuum's step, and by up to 1.9 eV, or 30% of an ionisation energy.", "In PBEsol, Quantum ESPRESSO's energies for each area differ from VASP's by 1.1% on average, in 82 of our bare films.", "On average over the 348 of our bare HfO2 films that had both, one-shot HSE06 differs from self-consistent HSE06 by 0.3% in the energy for each area, +0.05 eV (+0.6%) in the ionisation energy and +0.13 eV (+2.5%) in the gap.", "Another code, our DFT code, with its own PAW files, puts the polar, antipolar and tetragonal crystals' r²SCAN+rVV10 energies over the monoclinic's within 2.1 meV per cation of VASP's, and within 3.5%."], "thickness_at_the_crystal's_density_nm": 1.55, "r²SCAN+rVV10_phase": "Of the 42 bonds that its middle has as cut, it has broken 0, and it has made 0 new. As vectors they lie 0.01 Å from the crystal's. The coordination there is 6.8. So it keeps its phase.", "energies": {"about": "The film's energy over that of its crystal and the gases, for the area of its two faces, so it's their mean. The cell takes up 4 H2O, as free molecules at 0 K.", "surface_energy_J_per_m2": {"r²SCAN+rVV10": -0.177, "r²SCAN": -0.22, "PBEsol": -0.252, "LDA": -0.559, "one-shot HSE06": -0.108, "HSE06": -0.113}, "the_compound's_usual_phase": "monoclinic (P2₁/c)", "the_film's_energy_over_that_phase's_crystal_and_the_gases_meV_per_cation": {"r²SCAN+rVV10": -48.4, "r²SCAN": -60.2, "PBEsol": -69.1, "LDA": -153.1, "one-shot HSE06": -29.6, "HSE06": -31.0}, "coverage": "7.59 × (H2O taken up) per nm²", "energy_of_the_change_from_the_bare_film_eV": {"for": "each (H2O taken up)", "r²SCAN+rVV10": -1.622, "r²SCAN": -1.466, "PBEsol": -1.423, "LDA": -1.884, "one-shot HSE06": -1.267, "HSE06": -1.27, "methods_agree_on_the_sign": "yes"}}, "r²SCAN+rVV10_stress": {"about": "The film's stress beyond its crystal's, as the mean of its two faces. It's positive where a face would shrink, and x is along the cell's first axis.", "surface_stress_N_per_m": {"xx": 0.21, "yy": -1.85, "xy": -0.77}}, "levels_eV": {"the_top's_vacuum_over_the_bottom's": {"r²SCAN+rVV10": 0.0, "r²SCAN": 0.0, "PBEsol": 0.0, "LDA": 0.0, "HSE06": 0.0}, "about_the_edges": "Against the vacuum beside each face. The film's own edges are its last filled and first empty levels, wherever in the film they lie. The crystal's edges are those of the bulk, placed by the mean potential at the middle layers' cations, so they leave out surface states and confinement.", "the_film's_own_edges": {"r²SCAN+rVV10": {"top": {"ionisation_energy": 6.03, "electron_affinity": 1.33}, "bottom": {"ionisation_energy": 6.04, "electron_affinity": 1.33}, "gap": 4.7}, "one-shot HSE06": {"top": {"ionisation_energy": 6.78, "electron_affinity": 0.86}, "bottom": {"ionisation_energy": 6.78, "electron_affinity": 0.87}, "gap": 5.91}, "HSE06": {"top": {"ionisation_energy": 6.77, "electron_affinity": 0.96}, "bottom": {"ionisation_energy": 6.78, "electron_affinity": 0.96}, "gap": 5.82}}, "the_crystal's_edges": {"r²SCAN+rVV10": {"top": {"ionisation_energy": 5.96, "electron_affinity": 1.4}, "bottom": {"ionisation_energy": 5.96, "electron_affinity": 1.4}, "gap": 4.55}, "one-shot HSE06": {"top": {"ionisation_energy": 6.69, "electron_affinity": 0.94}, "bottom": {"ionisation_energy": 6.69, "electron_affinity": 0.94}, "gap": 5.75}, "HSE06": {"top": {"ionisation_energy": 6.69, "electron_affinity": 1.03}, "bottom": {"ionisation_energy": 6.69, "electron_affinity": 1.04}, "gap": 5.66}}, "change_in_the_crystal's_ionisation_energy_from_the_bare_film_as_the_faces'_mean": {"r²SCAN+rVV10": -2.31, "one-shot HSE06": -2.31, "HSE06": -2.33, "methods_agree_on_the_sign": "yes"}}, "r²SCAN+rVV10_structure": {"about": "Coordinations are Hoppe's effective ones, with their weighted bond lengths. An anion's charge is Bader's, with its hydrogens'. A face's anions are those down to 1.2 Å under its outer layer of cations.", "space_group_within_0.05_A": "Pc", "its_cut_leaves_two_like_faces": true, "the_crystal": {"coordination": 6.8, "bond_A": 2.125, "bader_charge_e": 2.65, "anions": ["4 O on 3 cations at 2.08 Å, -1.30 e", "4 O on 4 cations at 2.19 Å, -1.35 e"]}, "layers_of_cations_from_the_top": {"coordination": [6.9, 6.8, 6.8, 6.8, 6.8, 6.9], "bond_A": [2.125, 2.128, 2.126, 2.126, 2.128, 2.125], "bader_charge_e": [2.67, 2.65, 2.65, 2.65, 2.65, 2.67]}, "spacings_between_them_A": [2.596, 2.595, 2.592, 2.595, 2.596], "their_changes_from_the_crystal's_percent": [0.2, 0.1, 0.0, 0.1, 0.2], "each_face's_anions_and_any_foreign_ones_inside": {"top": ["1 O on 3 cations at 2.10 Å, -1.31 e", "1 OH on 1 cation at 2.10 Å, -0.69 e", "3 OH on 2 cations at 2.12 Å, -0.67 e"], "bottom": ["1 O on 3 cations at 2.10 Å, -1.31 e", "1 OH on 1 cation at 2.10 Å, -0.69 e", "3 OH on 2 cations at 2.12 Å, -0.67 e"]}, "cell_A": [[5.087, 0.0, 0.0], [0.849, 5.18, 0.0], [0.0, 0.0, 32.2]], "fractional_positions": {"H": "0.1641 0.6196 0.7830; 0.7097 0.9033 0.7552; 0.7501 0.5535 0.7508; 0.1200 0.2992 0.7428; 0.1200 0.7991 0.2572; 0.7503 0.0534 0.2492; 0.7097 0.4032 0.2448; 0.1641 0.1192 0.2170", "O": "0.0681 0.6501 0.7573; 0.5542 0.9995 0.7418; 0.5976 0.5090 0.7356; 0.0667 0.1615 0.7262; 0.9299 0.8370 0.6769; 0.4362 0.5185 0.6625; 0.4425 0.0170 0.6595; 0.9208 0.3373 0.6451; 0.0719 0.6672 0.5953; 0.5528 0.9838 0.5821; 0.5514 0.4845 0.5792; 0.0742 0.1668 0.5651; 0.9238 0.8383 0.5150; 0.4453 0.5207 0.5014; 0.4453 0.0207 0.4986; 0.9238 0.3383 0.4850; 0.0742 0.6667 0.4349; 0.5514 0.9844 0.4208; 0.5529 0.4837 0.4179; 0.0719 0.1671 0.4047; 0.9208 0.8372 0.3549; 0.4425 0.5168 0.3405; 0.4362 0.0183 0.3375; 0.9299 0.3369 0.3231; 0.0667 0.6613 0.2738; 0.5977 0.0089 0.2644; 0.5542 0.4994 0.2582; 0.0681 0.1498 0.2427", "Hf": "0.2871 0.7944 0.7101; 0.7112 0.2117 0.6929; 0.7243 0.7099 0.6280; 0.2745 0.2946 0.6137; 0.2763 0.7945 0.5469; 0.7216 0.2103 0.5336; 0.7216 0.7102 0.4664; 0.2763 0.2944 0.4531; 0.2745 0.7945 0.3863; 0.7243 0.2098 0.3720; 0.7112 0.7116 0.3071; 0.2871 0.2942 0.2899"}}, "run_times": ["a crystal's r²SCAN+rVV10 relaxation in VASP, with steps from PET-MAD (12 atoms): 473 s on 16 vCPUs (AMD EPYC).", "a search of the faces with the learned potential PET-MAD, 5 runs (36 to 48 atoms): 112 to 282 s each on 16 vCPUs (AMD EPYC, Intel Xeon).", "a film's r²SCAN+rVV10 relaxation in VASP, with steps from PET-MAD, 5 runs (36 to 48 atoms): 441 to 477 s each on 16 vCPUs (AMD EPYC, Intel Xeon).", "relaxations with the learned potential PET-MAD, 4 runs (36 to 48 atoms): 22 to 81 s each on 8 vCPUs (AMD EPYC, Intel Xeon).", "a film's single points in VASP, in r²SCAN+rVV10, r²SCAN, PBEsol and the LDA, with Bader's charges by critic2, 2 runs (36 to 48 atoms): 526 to 555 s each on 16 vCPUs (Intel Xeon).", "a film's one-shot HSE06 single point in VASP, after one in r²SCAN+rVV10, 2 runs (36 to 48 atoms): 325 to 388 s each on 16 vCPUs (AMD EPYC, Intel Xeon).", "a film's HSE06 single point in VASP, after one in r²SCAN+rVV10, 2 runs (36 to 48 atoms): 1,776 to 2,075 s each on 32 vCPUs (Intel Xeon).", "a crystal's single points in VASP, in r²SCAN+rVV10, r²SCAN, PBEsol and the LDA, with Bader's charges by critic2 (12 atoms): 205 s on 8 vCPUs (AMD EPYC).", "a crystal's one-shot HSE06 single point in VASP, after one in r²SCAN+rVV10, 2 runs (12 atoms): 109 to 135 s each on 8 vCPUs (AMD EPYC).", "a crystal's HSE06 single point in VASP, after one in r²SCAN+rVV10 (12 atoms): 406 s on 16 vCPUs (Intel Xeon).", "a crystal's single points in VASP, in r²SCAN+rVV10, r²SCAN, PBEsol and the LDA, with Bader's charges by critic2 (12 atoms): 176 s on 16 vCPUs (AMD EPYC).", "a crystal's HSE06 single point in VASP, after one in r²SCAN+rVV10 (12 atoms): 583 s on 32 vCPUs (AMD EPYC).", "a molecule's r²SCAN+rVV10 relaxation in VASP, and its single points in the other functionals (3 atoms): 457 s on 16 vCPUs (AMD EPYC)."]}